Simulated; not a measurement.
{"formula": "ZrCoIrIn", "space_group": "F-43m", "property": "magnetocrystalline anisotropy and orbital moments", "method": {"name": "r²SCAN with spin–orbit coupling, in the projected form, by second variation, summed by tetrahedra", "program": "dft", "known_error": "On 20 ferromagnetic metals in our tests, given their measured structures and orders, it had the measured easy direction for 16 and the anisotropy constant within a factor of two for 10, but another order can reverse its sign. r²SCAN has no unique form for spins that can tilt. On 60 random magnets with small cells, in the DFT code but with smearing, older PAW data and coarser k-meshes, the spin–orbit part in its multicollinear form, which we trust less, differed from the projected form's by a median of 21%, and had the other sign for 6. In the projected form, second variation came within 10% of self-consistent runs for 56 of the 58 of those that had both."}, "notes": ["With so heavy an element, second variation can be a third off a self-consistent result.", "The anisotropy is for 0 K, and includes the dipolar energy. We haven't tested the orbital moments against measurements.", "The remaining notes are on the crystal's structure and ground state.", "r²SCAN can give a metal moments that are too large, or that the real one lacks, and can choose the wrong order."], "values": {"anisotropy_constant_MJ_per_m3": -2.35, "anisotropy_energy_meV_per_magnetic_atom": -0.97, "easy_plane_at_right_angles_to": "c", "direction_is_clear_of_the_k_point_error": true, "orbital_moments_μB": {"spins along c": {"Co": 0.044, "Ir": 0.036}, "spins along a": {"Co": 0.046, "Ir": 0.017}}}, "structure": {"cell": {"a": 6.424}, "sites": [["Zr", "4a", 0, 0, 0], ["Co", "4c", 0.25, 0.25, 0.25], ["Ir", "4d", 0.75, 0.75, 0.75], ["In", "4b", 0.5, 0.5, 0.5]], "relaxed_in": "r²SCAN", "starting_structure": "a calculated one from the Open Quantum Materials Database"}, "ground_state": {"method": "r²SCAN", "program": "dft", "energy_above_hull_meV_per_atom": 0, "magnetic_order": "antiferromagnetic"}, "notes_on_the_results": {"notes": ["In the calculated order, spins are opposed in 2/3 of the Co–Co pairs at 4.54 Å and in none at 6.42 Å. The real crystal's pattern can be another.", "Spin–orbit coupling is added to the collinear state by second variation. In r²SCAN the spin moments within atomic spheres are Co ±1.61, Ir ±0.13 μB.", "The spins lie in the plane at right angles to c. Along c they cost 0.97 meV per magnetic atom more, so K = −2.35 MJ/m³, to within about 0.16 from the k-points and how they are summed. The order has less symmetry than the crystal, and this is for the domain whose spins are reversed by the shortest step along [011] and kept by that along [110].", "In meV per magnetic atom, the energy along a less that along c is made of −0.97 from spin–orbit coupling in second variation with smearing, +0.00 from removing the smearing and −0.01 from the dipolar fields between the atoms (without a sample's shape). Half the change in each element's spin–orbit energy is Zr −0.12, Co −0.06, Ir −0.70, In +0.05. That splits what two elements cause together equally between them, and would add up to the first part if second order were exact.", "Orbital moments are means over a site's atoms, projected on orthogonalised (Löwdin) atomic orbitals, in second variation, and positive where parallel to the atom's spin.", "The dipolar part is summed over the spin density of the run without spin–orbit coupling. It leaves out each atom's field on itself, taking an atom to be all the points that lie nearest to it.", "In its projected form, r²SCAN sees the spin density only along the direction that is being tested, so a tilt of the spins away from that direction has no exchange field.", "The finest k-mesh has 2,048 points. The directions' energies are summed on it by tetrahedra, which have no smearing but converge more slowly with the k-mesh. The density, the spin and orbital moments and the elements' shares have a Gaussian smearing of 0.1 eV. The PAW data and the cutoff, of 627 eV, are the defaults of the DFT code."]}, "run_times": {"this_property": ["r²SCAN single point (8 atoms, 256 k-points, spin-polarised): 49 s on 4 vCPUs (Intel Xeon).", "NumPy and SciPy, dipolar sum over the spin density: 8 s on 4 vCPUs (Intel Xeon).", "r²SCAN single point with force-theorem magnetic anisotropy, continued from the converged state (8 atoms, 256 k-points, 2,048-point k-mesh for the non-self-consistent bands, spin-polarised): 6.4 min on 4 vCPUs (Intel Xeon).", "Together these used 29 vCPU-minutes."]}}